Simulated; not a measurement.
{"property": "binding energies and charge levels of a defect pair", "host": "SiGe, ordered as zinc blende (the real alloy is random)", "formula": "SiGe", "space_group": "F-43m", "defect": "P on a site of Ge next to an interstitial H", "symbol": "P_Ge–H_i", "method": "The defects' values and the gaps are calculated by DFT, and not measured. The main ones are the hybrid HSE06's, with r²SCAN's beside them where those were obtained. The program is the DFT code, a plane-wave PAW code, at 420 eV, with one mean-value k-point in each supercell. In every functional the cell is held at r²SCAN's lattice, and the host's sites and the distances between them are r²SCAN's. At each charge r²SCAN relaxed many starts in the small cell (sites, bonds made or broken, spins and random moves), and the best of those in the main cell. HSE06 then relaxed the best few at the charges that might be stable, with further starts where a carrier might settle on one atom. In the main cell the lowest states' energies add r²SCAN's change from that k-point to a 2×2×2 mesh. Charged cells have Kumagai and Oba's correction (Phys. Rev. B 89, 195205), by our own code, with the static permittivity. Band edges are the perfect crystal's in the same functional, a hybrid's from a coarse mesh plus r²SCAN's change to a fine one, and they aren't shifted to the measured gap. As a check of the size, r²SCAN's lowest structures were relaxed again in the large cell. There is no spin–orbit coupling, dispersion term or vibrational energy. Each run's spin is collinear and fixed. Open shells with no net spin were tried only on dangling bonds in a covalent crystal, or where some moments had turned over by themselves. Holes on separate anions were mostly tried only with parallel spins, so their net spin is undecided.", "known_error": "Against 60 measured levels of pairs, most of them in Si and none a deep one in an oxide, this method's HSE06 missed by 0.09 eV on average and by at most 0.42, so close levels or spins may be in the wrong order, and 14 of the 60 came out metastable or at or beyond a band's edge. Against 18 measured binding energies HSE06 missed by 0.21 eV on average and by at most 0.74, nearly always binding too strongly. Other functionals' values weren't checked against measurements. Levels in wide-gap oxides and nitrides are probably less sure, since they move with the share of exact exchange. The large cell moved about 95% of r²SCAN's levels and bindings by 0.09 eV or less, though it tends to move a layered host's further. Searching 61 defects again, with three times the random moves, found a lower state in HSE06 for 5 of them, by 0.2 to 0.5 eV, and at 7 of 183 stable charges.", "definitions": "The two parts are nearest neighbours of their kinds of site, and an interstitial lies beside its partner or on an atom beside it. A binding energy is the separate parts' energy less the pair's, so it's positive where they attract. At a fixed charge the parts share it in the cheapest way that their counted states allow, which may leave a hole (h⁺) or an electron (e⁻) to the crystal. At a given Fermi level each has its own stable charge, and electrons come and go at that level. A neutral defect is the lowest of its neutral state and its charged ones with their carriers given to the crystal, at the band's edge or self-trapped. Each charge has the lowest sites, shape and spin that were found for it, so a level may join states on unlike sites. Levels are thermodynamic. Stable charges, structures and unlabelled values are HSE06's. A level at or just beyond an edge is of a localised state, and may lie inside the real gap, above all where HSE06's is too narrow. Another functional's values are for the same charges, from its own valence band, and may lie outside its own gap. They're left out where no such state was obtained in it, or its lowest isn't counted. A state isn't counted if a carrier has over 30% of its weight spread on the far half of the atoms, so shallow, hydrogen-like levels are missing, and such a donor or acceptor shows as charged across the gap. Nor is one in which the host breaks down at an extreme charge, by joining its anions with more holes than the parts bring or by further atoms leaving their sites, though most that have a milder charge's shape do count, as do most pairs with v_O at +2. Such states weren't searched in full. A state's energy is its cell's less the perfect cell's, with its electrons exchanged at the valence band's top and no reservoir for its atoms. Its nearest atoms are in Å from its middle. An atom's moment is the spin in its share of the cell, which can be a neighbour's dangling bond's. A small v is a vacancy.", "notes_with_values_in_HSE06_unless_they_name_another_method": [], "band_gap_eV": {"HSE06": 1.1, "r2SCAN": 0.77}, "binding_energies": {"at_fixed_charge": [{"reaction": "P_Ge(+1) + H_i(-1) → P_Ge–H_i(0)", "binding_eV": {"HSE06": 0.85, "r2SCAN": 0.8, "r2SCAN_in_the_large_cell": 0.8}}], "by_fermi_level_in_HSE06": [{"fermi_level": "the valence band's top", "reaction": "P_Ge(+1) + H_i(+1) + 2 e⁻ → P_Ge–H_i(0)", "binding_eV": {"HSE06": -0.14}}, {"fermi_level": "mid-gap", "reaction": "P_Ge(+1) + H_i(-1) → P_Ge–H_i(0)", "binding_eV": {"HSE06": 0.85}}, {"fermi_level": "the conduction band's bottom", "reaction": "P_Ge(+1) + H_i(-1) → P_Ge–H_i(0)", "binding_eV": {"HSE06": 0.85}}], "between_neutral_defects_in_HSE06": {"binding_eV": {"HSE06": 1.76}, "with_their_carriers_in_the_crystal": ["P_Ge(+1)"]}}, "stable_charges_in_HSE06": [0], "charge_transition_levels": [], "levels_at_or_just_beyond_an_edge_in_HSE06": [{"transition": "(+2/0)", "above_valence_band_eV": {"HSE06": -0.07, "r2SCAN": -0.25, "r2SCAN_in_the_large_cell": -0.25}, "below_conduction_band_in_HSE06_eV": 1.17}], "parts_alone": {"P_Ge": {"stable_charges_in_HSE06": [1], "charge_transition_levels": []}, "H_i": {"stable_charges_in_HSE06": [1, -1], "charge_transition_levels": [{"transition": "(+1/-1)", "above_valence_band_eV": {"HSE06": 0.49, "r2SCAN": 0.29, "r2SCAN_in_the_large_cell": 0.29}, "below_conduction_band_in_HSE06_eV": 0.6}], "levels_of_metastable_charges_between": [{"transition": "(+1/0)", "above_valence_band_eV": {"HSE06": 0.8, "r2SCAN": 0.55, "r2SCAN_in_the_large_cell": 0.52}, "below_conduction_band_in_HSE06_eV": 0.3}, {"transition": "(0/-1)", "above_valence_band_eV": {"HSE06": 0.19, "r2SCAN": 0.03, "r2SCAN_in_the_large_cell": 0.06}, "below_conduction_band_in_HSE06_eV": 0.91}]}}, "states": [{"method": "HSE06, with r²SCAN's change to the finer mesh in its energy", "charge": 2, "stable_for_fermi_levels_eV": null, "net_spin_μB": 0, "structure": "One P lies on a 4-fold site of Ge, with 4 Si at 2.32 to 2.36 Å and 1 H at 2.86 Å. One H lies between the sites, with 1 Si at 1.55 Å and 1 Ge at 1.75 Å. Those two atoms are 2.86 Å apart. Of the host's other atoms, these have drawn apart: Ge–Si from 2.40 to 3.25 Å.", "energy_eV": {"HSE06": 3524.753}, "of_which_Kumagai_Oba_correction_eV": 0.351}, {"method": "HSE06, with r²SCAN's change to the finer mesh in its energy", "charge": 1, "stable_for_fermi_levels_eV": null, "net_spin_μB": 1, "structure": "One H lies between the sites, with 1 Si at 1.62 Å and 1 P at 1.68 Å. One P lies 0.51 Å from a 4-fold site of Ge, with 1 H at 1.68 Å and 3 Si at 2.29 to 2.30 Å. Those two atoms are 1.68 Å apart. Its largest moments, in μB, are 0.36 on P, 0.19 on Si and 0.14 on H.", "energy_eV": {"HSE06": 3525.033}, "of_which_Kumagai_Oba_correction_eV": 0.084}, {"method": "HSE06, with r²SCAN's change to the finer mesh in its energy", "charge": 0, "stable_for_fermi_levels_eV": [0.0, 1.1], "net_spin_μB": 0, "structure": "One H lies between the sites, with 1 Si at 1.54 Å. One P lies on a 4-fold site of Ge, with 3 Si at 2.31 Å. Those two atoms are 4.59 Å apart.", "energy_eV": {"HSE06": 3524.607}, "of_which_Kumagai_Oba_correction_eV": 0, "nearest_atoms": ["H -1.33 -1.32 1.32", "P 1.33 1.32 -1.32", "Si -0.44 -0.44 0.44", "Si 2.70 2.69 -0.06", "Si 2.70 0.06 -2.69", "Si 0.07 2.69 -2.69", "Si -2.83 -0.02 2.83", "Si -2.83 -2.83 0.02", "Si -0.01 -2.83 2.83", "Ge -1.47 -1.48 -1.42", "Ge -1.47 1.42 1.48", "Ge 1.43 -1.47 1.47", "Ge -4.19 -1.42 1.42", "Ge -1.42 -1.42 4.19", "Ge -1.42 -4.19 1.42"], "next_state_found": {"method": "HSE06, with r²SCAN's change to the finer mesh in its energy", "higher_by_eV": {"HSE06": 0.27}, "net_spin_μB": 0, "structure": "One H lies between the sites, with 1 Si at 1.60 Å. One P lies on a 4-fold site of Ge, with 4 Si at 2.32 to 2.36 Å and 1 H at 2.53 Å. Those two atoms are 2.53 Å apart."}}], "search": {"charges_tried": [-2, -1, 0, 1, 2, 3, 4], "r2SCAN_relaxations_in_the_small_cell": 365, "r2SCAN_relaxations_in_the_main_cell": 36, "HSE06_relaxations": 9}, "host_crystal": {"lattice": "relaxed in r²SCAN", "primitive_cell_Å": ["2.7725 -2.7725 0.0000", "-2.7725 0.0000 -2.7724", "2.7725 2.7725 0.0000"], "atoms_Å": ["Ge 2.7725 2.7725 0.0000", "Si 1.3863 -1.3863 -1.3862"], "static_permittivity_in_r2SCAN_xx_yy_zz": [13.0, 13.0, 13.0], "supercells": {"small": {"atoms": 64, "nearest_image_Å": 11.1}, "main": {"atoms": 216, "nearest_image_Å": 16.6, "matrix": [[3, 6, 3], [3, 0, 3], [3, 0, -3]], "k_point": [0.23, -0.23, -0.25]}, "large": {"atoms": 512, "nearest_image_Å": 22.2}}}, "run_times": ["search of many r²SCAN relaxations, four at a time, in the small cell, 11 runs (64 to 65 atoms): 700 to 1,798 s each on 16 vCPUs (AMD EPYC).", "r²SCAN relaxation, in the main cell, 37 runs: 5 to 10 s each on one H100.", "HSE06 band edges, in the primitive cell (2 atoms): 12 s on 32 vCPUs (AMD EPYC).", "r²SCAN band edges, in the primitive cell, 2 runs (2 atoms): 7 to 19 s each on 32 vCPUs (AMD EPYC).", "HSE06 relaxation, in the main cell, 10 runs: 10 to 27 s each on one H100.", "r²SCAN single point, in the main cell on 2×2×2 k-points, 15 runs: 7 to 14 s each on one H100.", "r²SCAN single point, in the main cell, 6 runs: 4 to 6 s each on one H100.", "r²SCAN relaxation, in the large cell, 3 runs: 13 to 16 s each on one H100."]}